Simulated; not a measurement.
{"formula": "HfGeO4", "space_group": "I4_1/a", "property": "Bader charges", "method": {"name": "r²SCAN, with Bader's analysis of the density", "program": "our DFT code", "known_error": "In our tests on over 100 crystals, our DFT code's and VASP's mean charges of an element differed by 0.01 e in the median, and by about 0.3 e at most, in perchlorates, where our DFT code's match a calculation with all the electrons."}, "notes": ["A Bader charge is not an oxidation state: in a salt it's usually smaller, and in an alloy it also counts how the atoms share the space.", "Our own script averages the atoms' charges, and gives any maximum of the density on a bond between two like atoms of a non-metal or metalloid to those atoms.", "The values leave out spin–orbit coupling.", "The remaining notes are on the crystal's structure and ground state.", "The gap in r²SCAN is typically 20 to 30% too narrow, by our tests."], "structure": {"origin_choice": 2, "cell": {"a": 4.854, "c": 10.52}, "sites": [["Hf", "4a", 0, 0.25, 0.125], ["Ge", "4b", 0, 0.25, 0.625], ["O", "16f", 0.1725, 0.0182, 0.2933]], "relaxed_in": "r²SCAN", "starting_structure": "a measured one from the Crystallography Open Database"}, "values": {"mean_charges_e": {"Hf": 2.79, "Ge": 2.52, "O": -1.33}, "mean_basin_volumes_Å3": {"Hf": 9.5, "Ge": 6.8, "O": 11.4}}, "ground_state": {"method": "r²SCAN", "program": "our DFT code", "energy_above_hull_meV_per_atom": 0, "magnetic_order": "none"}, "notes_on_the_results": {"notes": ["The remaining notes are on the crystal's structure and ground state.", "An estimate puts this formula's other structure higher. It rests on a stored DFT result in VASP's r²SCAN+D4, shifted by a fit to the scale of our DFT code's r²SCAN. Only the shift depends on a structure that a learned potential relaxed."]}, "run_times": {"this_property": ["Our DFT code, r²SCAN single point with Bader charges (12 atoms, 432 k-points): 13 s on 4 vCPUs (AMD EPYC)."]}}